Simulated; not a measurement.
{"formula": "YMg4Au", "space_group": "P-62m", "property": "relaxed structure and formation energy", "method": {"name": "r²SCAN", "program": "our DFT code", "known_error": "On alloys and other crystals with few anions or none in our tests, it missed measured formation enthalpies by 0.05 eV per atom and volumes by 1.5% on average. Its competing phases and elements may have used any of our builds. Put on one zero, their energies agreed within 0.13 meV per atom in nine of ten, but about one magnetic run in fifty ended in another state."}, "notes": ["A learned potential took the relaxation's first steps, and DFT finished it. No distortion of lower symmetry was looked for, except any that an order of spins or orbitals brings, so the crystal may be unstable against one.", "The values with spin–orbit coupling rest on a further run, with no atom moved. All the others leave it out. In our tests on six compounds, our DFT code and VASP differed by 0.01 eV per atom on average in the coupling's effect on the formation energy.", "The hull is built from a list of measured and predicted phases of these elements, in the same method. Most of those were relaxed by a learned potential and then loosely by DFT, which in a few left the potential's cell as it was.", "In our tests the cohesive energies of 22 transition metals missed by 0.4 eV per atom on average, and a compound carries its elements' errors in proportion.", "The states at the Fermi level are averaged over about 0.1 eV.", "A label such as Mg1 counts that element's sites, in the structure's order.", "The formation energy is relative to hcp Y (ferromagnetic in r²SCAN, unlike the real metal; the moments lower that metal by about 40 meV per Y atom), hcp Mg and fcc Au."], "values": {"formation_energy_eV_per_atom": -0.361, "energy_above_hull_meV_per_atom": 17, "cohesive_energy_eV_per_atom": 2.76, "band_gap_eV": 0.0, "states_at_fermi_level_per_eV_per_atom": 0.6, "unenhanced_sommerfeld_coefficient_mJ_per_K2_per_mol_of_atoms": 1.41, "density_g_per_cm3": 4.74, "volume_Å3_per_atom": 22.39, "magnetic_order": "none", "formation_energy_with_spin_orbit_eV_per_atom": -0.372, "band_gap_with_spin_orbit_eV": 0.0, "states_at_fermi_level_with_spin_orbit_per_eV_per_atom": 0.6, "dimensions_of_bonding": 3, "is_polar": false, "nearest_neighbours_Å": {"Mg–Au": 2.64, "Y–Au": 3.07}, "neighbours": {"Y": "2 Au at 3.07 Å and 13 Mg at 3.30 to 3.61 Å", "Mg1": "1 Au at 2.64 Å, 8 Mg (4 at 3.06 and 4 at 3.25 Å) and 3 Y (1 at 3.37 and 2 at 3.61 Å)", "Mg2": "2 Au at 2.85 Å, 8 Mg (2 at 2.97, 2 at 3.10 and 4 at 3.25 Å) and 2 Y at 3.30 Å [distorted cuboctahedron]", "Mg3": "2 Au at 2.86 Å, 6 Mg at 3.01 to 3.16 Å and 4 Y (2 at 3.45 and 2 at 3.56 Å)", "Au1": "9 Mg (3 at 2.64 and 6 at 2.85 Å)", "Au2": "6 Mg at 2.86 Å and 3 Y at 3.07 Å"}, "lowest_mixture_of_other_formulas": [{"formula": "Y5Mg16Au5", "space_group": "Cmcm", "share_of_atoms": 0.867, "formation_energy_eV_per_atom": -0.437, "structure_is_by_analogy": true}, {"formula": "Mg", "share_of_atoms": 0.133}], "energy_above_that_mixture_meV_per_atom": 17}, "structure": {"cell": {"a": 10.119, "c": 4.545}, "sites": [["Y", "3f", 0.4062, 0, 0], ["Mg", "3f", 0.7391, 0, 0], ["Mg", "3g", 0.1693, 0, 0.5], ["Mg", "6k", 0.1803, 0.6996, 0.5], ["Au", "1a", 0, 0, 0], ["Au", "2c", "1/3", "2/3", 0]], "relaxed_in": "r²SCAN", "before_relaxation": {"source": "a guess, made by putting other elements into a known structure and scaling its cell", "space_group": "P-62m", "cell": {"a": 10.254, "c": 4.429}, "sites": [["Y", "3f", 0.407, 0, 0], ["Mg", "3f", 0.7474, 0, 0], ["Mg", "3g", 0.165, 0, 0.5], ["Mg", "6k", 0.1849, 0.704, 0.5], ["Au", "1a", 0, 0, 0], ["Au", "2c", "1/3", "2/3", 0]]}}, "notes_on_the_results": {"notes": ["Another structure of this formula, one built by analogy in space group Cmmm, lies 12 meV per atom below the crystal. That structure has a formation energy of −0.373 eV per atom and 22.9 Å³ per atom, and is listed with 24 atoms in its primitive cell. On its own mesh of k-points, that structure's gap is zero in r²SCAN.", "No lower state came from starting with parallel or opposed spins."]}, "run_times": {"relaxation_and_ground_state": ["The learned potential PET-MAD, first guess at the structure, which DFT may not use (18 atoms): 13 s on 4 vCPUs (AMD EPYC).", "Our DFT code, r²SCAN single point, 3 runs (18 atoms): from 18 s (128 k-points, light settings) to 39 s (45 k-points, spin-polarised) on 4 vCPUs, summing to 89 s.", "Our DFT code, r²SCAN single point, 8 runs (spin-polarised, light settings): from 10 s (18 atoms, 128 k-points) to 53 s (36 atoms, 64 k-points) on 16 vCPUs (AMD EPYC), summing to 3.9 min.", "Our DFT code, r²SCAN relaxation, 2 runs (18 atoms): 13 s (128 k-points, 5 steps) and 32 s (275 k-points, 7 steps) on 16 vCPUs (AMD EPYC).", "Our DFT code, r²SCAN single point with band energies (18 atoms, 144 k-points, bands at 88 k-points): 28 s on 16 vCPUs (AMD EPYC).", "Our DFT code, r²SCAN single point with density of states (18 atoms, 63 k-points, 504-point k-mesh for the density of states): 15 s on 16 vCPUs (AMD EPYC).", "Our DFT code, r²SCAN+SOC single point with density of states (18 atoms, 63 k-points, 504-point k-mesh for the density of states): 47 s on 16 vCPUs (AMD EPYC).", "Together these used 1.8 vCPU-hours."]}}